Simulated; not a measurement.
{"formula": "Sc4FeRu3", "space_group": "I4/mmm", "property": "magnetocrystalline anisotropy and orbital moments", "method": {"name": "r²SCAN with spin–orbit coupling, in the projected form, by second variation, summed by tetrahedra", "program": "dft", "known_error": "On 20 ferromagnetic metals in our tests, given their measured structures and orders, it had the measured easy direction for 16 and the anisotropy constant within a factor of two for 10, but another order can reverse its sign. r²SCAN has no unique form for spins that can tilt. On 60 random magnets with small cells, in the DFT code but with smearing, older PAW data and coarser k-meshes, the spin–orbit part in its multicollinear form, which we trust less, differed from the projected form's by a median of 21%, and had the other sign for 6. In the projected form, second variation came within 10% of self-consistent runs for 56 of the 58 of those that had both."}, "notes": ["In the calculated order, spins are opposed in half of the Fe–Fe pairs at 4.54 Å and in all at 6.42 Å. The real crystal's pattern can be another.", "The anisotropy is for 0 K, and includes the dipolar energy. We haven't tested the orbital moments against measurements.", "An element's sites are numbered as they come in the structure.", "The remaining notes are on the crystal's structure and ground state.", "r²SCAN puts the magnetic metals Cr, Fe and Co too low in energy beside many of their compounds, so one that has been made can seem unstable, most of all where that element is among its competing phases.", "r²SCAN can give a metal moments that are too large, or that the real one lacks, and can choose the wrong order."], "caution": "The crystal's structure or ground state is in some doubt; see the notes after the results.", "values": {"anisotropy_constant_MJ_per_m3": 0.18, "anisotropy_energy_meV_per_magnetic_atom": 0.15, "easy_axis": "[0 1 −0.57]", "hard_axis": "[0 1 0.22]", "direction_is_clear_of_the_k_point_error": true, "orbital_moments_μB": {"spins along [0 1 −0.57]": {"Fe": 0.066, "Ru2": 0.004}, "spins along a": {"Fe": 0.061, "Ru2": 0.005}}}, "structure": {"cell": {"a": 4.537, "c": 12.851}, "sites": [["Sc", "8g", 0, 0.5, 0.1284], ["Fe", "2a", 0, 0, 0], ["Ru", "2b", 0, 0, 0.5], ["Ru", "4e", 0, 0, 0.2473]], "relaxed_in": "r²SCAN", "starting_structure": "a calculated one from the Alexandria database"}, "ground_state": {"method": "r²SCAN", "program": "dft", "energy_above_hull_meV_per_atom": 61, "magnetic_order": "antiferromagnetic"}, "notes_on_the_results": {"notes": ["Spin–orbit coupling is added to the collinear state by second variation. In r²SCAN the spin moments within atomic spheres are Sc ±0.06 and ±0.03; Fe ±2.74; Ru2 ±0.09 μB.", "The easiest direction is [0 1 −0.57]. Spins along a cost 0.147 meV per magnetic atom more, and along [0 1 0.22], the hardest, 0.496. The barrier between the first two is K = 0.178 MJ/m³, to within about 0.015 from the k-points and how they are summed. The order has less symmetry than the crystal, and this is for the domain whose spins are reversed by the shortest step along b and kept by that along a.", "In meV per magnetic atom, the energy along a less that along [0 1 −0.57] is made of +0.150 from spin–orbit coupling in second variation with smearing, +0.005 from removing the smearing and −0.008 from the dipolar fields between the atoms (without a sample's shape). Half the change in each element's spin–orbit energy is Sc −0.005, Fe +0.079, Ru +0.075. That splits what two elements cause together equally between them, and would add up to the first part if second order were exact.", "Orbital moments are means over a site's atoms, projected on orthogonalised (Löwdin) atomic orbitals, in second variation, and positive where parallel to the atom's spin.", "The dipolar part is summed over the spin density of the run without spin–orbit coupling. It leaves out each atom's field on itself, taking an atom to be all the points that lie nearest to it. With touching spheres as the atoms, it would be −0.010 meV per magnetic atom, in place of −0.008.", "In its projected form, r²SCAN sees the spin density only along the direction that is being tested, so a tilt of the spins away from that direction has no exchange field.", "The finest k-mesh has 1,440 points. The directions' energies are summed on it by tetrahedra, which have no smearing but converge more slowly with the k-mesh. The density, the spin and orbital moments and the elements' shares have a Gaussian smearing of 0.1 eV. The PAW data and the cutoff, of 561 eV, are the defaults of the DFT code.", "The remaining notes are on the crystal's structure and ground state.", "In its magnetic order, a distortion strains the crystal by up to 0.8% and shifts atoms by up to 0.02 Å, which is averaged out in the structure that is given."]}, "run_times": {"this_property": ["r²SCAN single point (16 atoms, 180 k-points, spin-polarised): 4.0 min on 8 vCPUs (Intel Xeon).", "NumPy and SciPy, dipolar sum over the spin density: 24 s on 8 vCPUs (Intel Xeon).", "r²SCAN single point with force-theorem magnetic anisotropy, continued from the converged state (16 atoms, 180 k-points, 1,440-point k-mesh for the non-self-consistent bands, spin-polarised): 36 min on 8 vCPUs (Intel Xeon).", "Together these used 5.4 vCPU-hours."]}}